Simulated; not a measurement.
{"formula": "K4NaNi3F12", "space_group": "Im-3m", "property": "magnetic ground state among collinear orders", "method": {"name": "r²SCAN+U (U = 2.4 eV on Ni)", "program": "dft", "known_error": "On oxides and halides with a U in our tests, it told rightly whether a magnet has a net moment or is an antiferromagnet in 158 of 184, missed measured ordered moments by 0.3 μB on average, and gave an order to 10 of 11 that really have none. Its competing phases and elements may have used any of our builds. Put on one zero, their energies agreed within 0.13 meV per atom in nine of ten, but about one magnetic run in fifty ended in another state."}, "notes": ["The moments are spins alone, and a site's is that within a sphere whose radius is about 0.4 of its atom's shortest bond."], "caution": "Some of these results are doubtful; see the notes after them.", "values": {"magnetic_order": "antiferromagnetic", "kind_of_order_is_decided_in_this_method": true, "net_moment_μB_per_formula_unit": 0.0, "site_moments_μB": {"Ni": [1.55, -1.55, 1.51, -1.51]}, "list_of_orders": [{"order": "the ground state's order (spins opposed in 1/3 of the Ni–Ni pairs at 4.04 Å and 2/3 at 5.72 Å)", "energy_meV_per_magnetic_atom": -3.1}, {"order": "parallel spins", "energy_meV_per_magnetic_atom": 0}, {"order": "spins opposed in 2/3 of the Ni–Ni pairs at 4.04 Å and 2/3 at 5.72 Å", "energy_meV_per_magnetic_atom": 7.8}, {"order": "spins opposed in half of the Ni–Ni pairs at 4.04 Å and half at 5.72 Å", "energy_meV_per_magnetic_atom": 16.9}, {"order": "spins opposed in all of the Ni–Ni pairs at 4.04 Å and none at 5.72 Å", "energy_meV_per_magnetic_atom": 46}]}, "structure": {"cell": {"a": 8.078}, "sites": [["K", "8c", 0.25, 0.25, 0.25], ["Na", "2a", 0, 0, 0], ["Ni", "6b", 0, 0.5, 0.5], ["F", "12d", 0.25, 0, 0.5], ["F", "12e", 0.2684, 0, 0]], "relaxed_in": "r²SCAN+U (U = 2.4 eV on Ni)", "starting_structure": "a calculated one from the Alexandria database"}, "ground_state": {"method": "r²SCAN+U", "program": "dft", "energy_above_hull_meV_per_atom": 19}, "notes_on_the_results": {"notes": ["By their coarse meshes of k-points, the list's energies can be several meV off.", "Spins are opposed in 1/3 of the Ni–Ni pairs at 4.04 Å and in 2/3 at 5.71 Å. The spins form alternating (100) layers, 4.0 Å apart. The pairs that F bridges at over 140° are Ni–F–Ni at 4.04 Å (180°), 1/3 opposed.", "This is the lowest state found from 15 collinear starts. The list's distances and energies, per Ni, are from rougher runs with fewer k-points, on the structure relaxed from parallel spins. With the two compared states relaxed and with the full k-points, this state lies 9.1 meV per Ni below parallel spins. The list leaves out further states, from +20 up.", "By our own fit to the orders' energies, the couplings compete. So a non-collinear order, which this search leaves out, may be lower on the undistorted crystal, although this order's distortion can make up for that.", "In its magnetic order, a distortion strains the crystal by up to 0.9% and shifts atoms by up to 0.01 Å, which is averaged out in the structure that is given. Before that averaging, 2/3 of Ni has 6 F (2 at 1.87, 2 at 2.00 and 2 at 2.04 Å) and 1/3 has 6 F (2 at 1.88 and 4 at 2.02 Å).", "The electrons with a U may settle in several states, and this is the lowest that a search found in this cell.", "The ground state's Fermi level lies about 0.2 eV below a gap of about 3.2 eV, with 2 holes between them for every 40 atoms. A functional without exact exchange, or a high symmetry, can spread out a carrier that the real crystal traps.", "The crystal comes out as a metal with its U, which suits insulators: a U favours moments, and an order of charges or orbitals that would open a gap can be missed."]}}